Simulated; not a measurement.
{"formula": "HfCo6Al5", "space_group": "Cmmm", "property": "magnetocrystalline anisotropy and orbital moments", "method": {"name": "r²SCAN with spin–orbit coupling, in the projected form, by second variation, summed by tetrahedra, without the spins' canting", "program": "dft", "known_error": "On 20 ferromagnetic metals in our tests, given their measured structures and orders, it had the measured easy direction for 16 and the anisotropy constant within a factor of two for 10, but another order can reverse its sign. r²SCAN has no unique form for spins that can tilt. On 60 random magnets with small cells, in the DFT code but with smearing, older PAW data and coarser k-meshes, the spin–orbit part in its multicollinear form, which we trust less, differed from the projected form's by a median of 21%, and had the other sign for 6."}, "notes": ["With so heavy an element, second variation can be a third off a self-consistent result.", "The anisotropy is for 0 K, and includes the dipolar energy. We haven't tested the orbital moments against measurements.", "The remaining notes are on the crystal's structure and ground state.", "r²SCAN puts the magnetic metals Cr, Fe and Co too low in energy beside many of their compounds, so one that has been made can seem unstable, most of all where that element is among its competing phases.", "r²SCAN can give a metal moments that are too large, or that the real one lacks, and can choose the wrong order."], "values": {"anisotropy_constant_MJ_per_m3": 0.1, "anisotropy_energy_meV_per_magnetic_atom": 0.016, "easy_axis": "a", "hard_axis": "c", "direction_is_clear_of_the_k_point_error": false, "orbital_moments_μB": {"spins along a": {"Co1": 0.028, "Co2": 0.029}, "spins along b": {"Co1": 0.028, "Co2": 0.03}}}, "structure": {"cell": {"a": 4.129, "b": 12.391, "c": 5.717}, "sites": [["Hf", "2a", 0, 0, 0], ["Co", "4l", 0, 0.5, 0.261], ["Co", "8n", 0, 0.1695, 0.2569], ["Al", "2d", 0, 0, 0.5], ["Al", "4i", 0, 0.3303, 0], ["Al", "4j", 0, 0.3343, 0.5]], "relaxed_in": "r²SCAN", "starting_structure": "a calculated one from the Alexandria database"}, "ground_state": {"method": "r²SCAN", "program": "dft", "energy_above_hull_meV_per_atom": 42, "magnetic_order": "antiferromagnetic"}, "notes_on_the_results": {"notes": ["In the calculated order, spins are opposed in all of the Co1–Co1 pairs at 2.73 Å and in all of the Co2–Co2 pairs at 2.78 Å. An element's sites are numbered as they come in the structure. The real crystal's pattern can be another.", "Spin–orbit coupling is added to the collinear state by second variation. In r²SCAN the spin moments within atomic spheres are Co1 ±0.81, Co2 ±0.81 μB.", "The easiest direction comes out as a. Spins along b cost 0.0157 meV per magnetic atom more, and along c, the hardest, 0.0298. The barrier between the first two is K = 0.103 MJ/m³, to within about 0.190 from the k-points and how they are summed. K is too near its error, so which direction is easier isn't settled.", "In meV per magnetic atom, the energy along b less that along a is made of +0.0166 from spin–orbit coupling in second variation with smearing, −0.0009 from removing the smearing and +0.0000 from the dipolar fields between the atoms (without a sample's shape). Half the change in each element's spin–orbit energy is Hf +0.0217, Co −0.0064, Al −0.0003. That splits what two elements cause together equally between them, and would add up to the first part if second order were exact.", "Orbital moments are means over a site's atoms, projected on orthogonalised (Löwdin) atomic orbitals, in second variation, and positive where parallel to the atom's spin.", "The dipolar part is summed over the spin density of the run without spin–orbit coupling. It leaves out each atom's field on itself, taking an atom to be all the points that lie nearest to it.", "In its projected form, r²SCAN sees the spin density only along the direction that is being tested, so a tilt of the spins away from that direction has no exchange field. Symmetry lets the spins cant when they lie along some of these directions. The projected form leaves out the energy of that canting, which can exceed the whole anisotropy, and reverse its sign.", "The finest k-mesh has 8,505 points. The directions' energies are summed on it by tetrahedra, which have no smearing but converge more slowly with the k-mesh. The density, the spin and orbital moments and the elements' shares have a Gaussian smearing of 0.1 eV. The PAW data and the cutoff, of 561 eV, are the defaults of the DFT code."]}, "run_times": {"this_property": ["r²SCAN single point (12 atoms, 315 k-points, spin-polarised): 86 s on 4 vCPUs (Intel Xeon).", "NumPy and SciPy, dipolar sum over the spin density: 10 s on 4 vCPUs (Intel Xeon).", "r²SCAN single point with force-theorem magnetic anisotropy, continued from the converged state, 2 runs (12 atoms, 315 k-points, spin-polarised): 47 min (2,520-point k-mesh for the non-self-consistent bands) and 79 min (8,505-point k-mesh for the non-self-consistent bands) on 4 vCPUs (Intel Xeon).", "Together these used 8.5 vCPU-hours."]}}